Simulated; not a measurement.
{"formula": "NdGa", "space_group": "Cmcm", "property": "electric field gradients and quadrupole couplings", "method": {"name": "r²SCAN", "program": "our DFT code", "known_error": "In our tests on 74 crystals, none a known magnet or with a U, 83 quadrupole couplings lay typically 10% from the measured ones, but small ones can be far off, and in four salts with nearly degenerate d orbitals Fe's Mössbauer splittings were mostly 1.6 to 3 times too large."}, "notes": ["The gradients are for atoms at rest. Vzz is the tensor's principal value of largest size. A coupling is the size of eQVzz/h, for the isotope's tabulated quadrupole moment Q (Stone, IAEA, INDC(NDS)-0833, 2021).", "The gradients are those of the magnetic state, whose order, uneven filling of the orbitals or slight distortion can give a site a gradient or an asymmetry that the structure's symmetry forbids. Where it makes a site's atoms differ, the largest is given. An NQR line leaves out the hyperfine field of that order, which would split it.", "In our tests on five metals of lanthanides with 4f in the core, each relaxed in both codes, our DFT code's and VASP's gradients at atoms other than the lanthanide and Pt differed by up to a quarter, and small ones and their asymmetries by more.", "Any hyperfine field from the 4f moments of Nd is left out.", "The remaining notes are on the crystal's structure and ground state.", "Nd is calculated as trivalent, with its 4f electrons held in the core, so their moment and levels are left out. Its PAW file is pslibrary's, regenerated with an added f projector that was set by agreement with VASP."], "caution": "Some of these results are doubtful; see the notes after them.", "structure": {"cell": {"a": 4.476, "b": 11.261, "c": 4.186}, "sites": [["Nd", "4c", 0, 0.1401, 0.25], ["Ga", "4c", 0, 0.4302, 0.25]], "relaxed_in": "r²SCAN", "starting_structure": "a measured one from the Crystallography Open Database"}, "values": {"sites": {"Nd": {"Vzz_1e21_V_per_m2": null}, "Ga": {"Vzz_1e21_V_per_m2": -2.74, "asymmetry": 0.89, "Vzz_axis": "along a", "isotope": "69Ga", "quadrupole_coupling_size_MHz": 11.3, "highest_NQR_line_MHz": 6.36}}}, "ground_state": {"method": "r²SCAN", "program": "our DFT code", "energy_above_hull_meV_per_atom": 0, "magnetic_order_without_4f_moments": "ferromagnetic"}, "notes_on_the_results": {"notes": ["In 10²¹ V/m², Vzz comes out as −3.11 (asymmetry 0.09) at Nd. That isn't given as a value, since the 4f electrons are frozen as a round shell, which leaves out their own gradient.", "By Löwdin's projections, Ga's p orbital along the axis of Vzz holds 0.89 electrons, and the two across it 0.79 each on average. These counts move charge from anions to cations, so they compare only between sites with like neighbours, and to about 0.03 electron. In our tests an imbalance of under 0.2 electron followed the gradient poorly.", "Where the asymmetry is near 1, Vzz's sign and axis say little.", "The remaining notes are on the crystal's structure and ground state.", "DFT often gives a metal weak moments, outside its 4f shells, that the real one lacks, so this one's may not be real."]}, "run_times": {"this_property": ["Our DFT code, r²SCAN single point with electric field gradients, 2 runs (4 atoms, spin-polarised): 51 s (3,840 k-points) and 2.2 min (9,600 k-points) on 16 vCPUs (AMD EPYC).", "Our DFT code, r²SCAN single point (4 atoms, 2,048 k-points, spin-polarised): 43 s on 16 vCPUs (AMD EPYC).", "Together these used 61 vCPU-minutes."]}}